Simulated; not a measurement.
{"formula": "MgTi2O5", "space_group": "Cmcm", "property": "lattice thermal conductivity", "of": {"temperature_K": 300}, "method": {"name": "the phonons' Boltzmann equation with three-phonon, four-phonon and isotope scattering, and wave-like tunnelling between branches, on forces from r²SCAN", "program": "The DFT code, phono3py 4.13 and FourPhonon 1.3, with our own scripts for the force constants", "known_error": "In our test of r²SCAN near 300 K on 44 crystals that are bonded in three dimensions, it lay typically 13% above single crystals' measured values and 50% above polycrystals', and one in ten was off by a factor of 2."}, "notes": ["The crystal is taken as perfectly ordered, and any mixing of its elements on one kind of site, as in a solid solution, would usually lower the conductivity, and greatly if their masses differ widely.", "The conductivity is a mean over directions, for the perfect lattice as it is at 0 K, whether or not that survives to this temperature.", "The force constants were fitted to the forces in 86 randomly displaced supercells, with Born charges found by perturbation theory with r²SCAN.", "The strongest bonds set the cubic forces' share, which says little of a loosely held atom.", "The carriers' medians are weighted by the heat that each mode carries, and that of the free path needn't be the product of the other two. These medians follow whichever modes still carry the heat, so more scattering can raise them.", "Branches are counted from the lowest at each wavevector.", "The phonons' mesh has 390 wavevectors, and a listed mode's share of the heat is that of all its equivalent wavevectors together. The modes nearest Γ also stand for the longer waves that the mesh misses, so their shares, and those of the lowest frequencies, depend on the mesh. The four-phonon rates are sampled at random, so the lifetime and share of a mode that is scattered mostly that way can be far off.", "Tunnelling between branches is in the conductivity, and is left out of the shares of the heat and of the medians.", "An element's sites are numbered in the order in which the structure lists them.", "Wavevectors q are in the reciprocal axes of the conventional cell.", "The remaining notes are on the crystal's structure and ground state.", "A crystal with this formula and space group has been made, but this one began from another, predicted structure, and needn't have the same arrangement of atoms.", "In a wide-gap oxide of Ti, V, Nb, Ta, Mo or W, the gap in r²SCAN is typically 0 to 15% below the measured edge of absorption, by our tests."], "caution": "The crystal's structure or ground state is in some doubt; see the notes after the results.", "values": {"conductivity_W_per_m_K": 4.3, "conductivity_by_axis_W_per_m_K": {"a": 5.5, "b": 3.6, "c": 3.8}, "isotopically_pure_conductivity_W_per_m_K": 4.3, "conductivity_in_100_nm_grains_W_per_m_K": 3.6, "conductivity_by_axis_within_one_100_nm_grain_W_per_m_K": {"a": 4.6, "b": 2.8, "c": 3.3}, "frequency_below_which_heat_is_carried_in_100_nm_grains_cm-1": {"50%": 111, "90%": 513}, "percent_of_heat_by_the_lowest_three_branches_in_100_nm_grains": 40, "lattice_thermal_diffusivity_mm2_per_s": 1.9, "isochoric_heat_capacity_MJ_per_m3_K": 2.31, "heat_carriers": {"median_free_path_nm": 8.6, "median_speed_km_per_s": 3.2, "median_lifetime_ps": 3.0, "percent_of_heat_capacity_that_carries_half_the_heat": 1.5}, "frequency_below_which_heat_is_carried_cm-1": {"50%": 92, "90%": 460}, "percent_of_heat_by_frequency_cm-1": {"0 to 100": 54, "100 to 200": 17, "200 to 300": 8, "300 to 400": 8, "400 to 500": 4, "500 to 600": 3, "600 to 700": 4, "over 700": 2}, "percent_of_heat_by_branch": {"1": 20, "2": 17, "3": 11, "4": 5, "5": 8, "6": 2, "7 to 48": 37}, "modes_that_carry_the_most_heat": [{"branch": 3, "at": "q = (1/13, 0, 0)", "equivalent_wavevectors": 2, "frequency_cm-1": 54, "speed_km_per_s": 7.3, "lifetime_ps": 14, "percent_of_heat": 3.2}, {"branch": 1, "at": "q = (1/13, 0, 0)", "equivalent_wavevectors": 2, "frequency_cm-1": 17, "speed_km_per_s": 2.5, "lifetime_ps": 97, "percent_of_heat": 2.6}, {"branch": 1, "at": "q = (1/13, 1/5, 0)", "equivalent_wavevectors": 4, "frequency_cm-1": 38, "speed_km_per_s": 4.0, "lifetime_ps": 21, "percent_of_heat": 2.5}, {"branch": 1, "at": "q = (0, 1/5, 1/3)", "equivalent_wavevectors": 4, "frequency_cm-1": 45, "speed_km_per_s": 4.3, "lifetime_ps": 13, "percent_of_heat": 2.5}, {"branch": 3, "at": "q = (1/13, 1/5, 0)", "equivalent_wavevectors": 4, "frequency_cm-1": 64, "speed_km_per_s": 6.4, "lifetime_ps": 7.9, "percent_of_heat": 2.4}, {"branch": 2, "at": "q = (1/13, 1/5, 1/3)", "equivalent_wavevectors": 8, "frequency_cm-1": 49, "speed_km_per_s": 4.5, "lifetime_ps": 6.3, "percent_of_heat": 2.1}, {"branch": 5, "at": "q = (1/13, 1/5, 1/3)", "equivalent_wavevectors": 8, "frequency_cm-1": 102, "speed_km_per_s": 5.7, "lifetime_ps": 4.0, "percent_of_heat": 2.1}, {"branch": 2, "at": "q = (0, 1/5, 1/3)", "equivalent_wavevectors": 4, "frequency_cm-1": 52, "speed_km_per_s": 4.5, "lifetime_ps": 10, "percent_of_heat": 2.0}], "heat_capacity_weighted_anharmonic_linewidth_percent_of_frequency": 3.2, "cubic_forces_at_classical_thermal_displacements_percent_of_harmonic": 15, "four_phonon_percent_of_heat_carrying_phonons_scattering": 25, "tunnelling_percent_of_conductivity": 13}, "structure": {"cell": {"a": 3.702, "b": 9.998, "c": 11.325}, "sites": [["Mg", "4c", 0, 0.1035, 0.25], ["Ti", "8f", 0, 0.2025, 0.5983], ["O", "4c", 0, 0.7002, 0.25], ["O", "8f", 0, 0.0387, 0.6285], ["O", "8f", 0, 0.2383, 0.0773]], "relaxed_in": "r²SCAN", "starting_structure": "a calculated one from the Materials Project"}, "ground_state": {"method": "r²SCAN", "program": "dft", "energy_above_hull_meV_per_atom": 105, "magnetic_order": "none"}, "notes_on_the_results": {"notes": ["The conductivity would be 40% higher without four-phonon scattering, and unchanged in the relaxation-time approximation.", "Our own correction for the longest sound waves, which phono3py's mesh samples poorly, gives 11% of the conductivity.", "The grains' walls are taken to scatter every phonon. The conductivity in grains includes 0.57 W/(m K) of tunnelling, which was calculated again with the walls' scattering added to the modes' widths. The values by axis within one grain include tunnelling.", "Tunnelling isn't calculated again for the mean values without four-phonon scattering and with one isotope of each element, but is held at 0.56 W/(m K).", "By the fitted force constants, the lowest optical mode at Γ is 85 cm⁻¹, moving the atoms mostly along b, with 46% of its kinetic energy on Ti, 39% on O (16% on O2 and 13% on O1) and 15% on Mg; and the lowest mode of the waves that double the cell, at q = (0, 0, 1/2), is 39 cm⁻¹, moving the atoms mostly along b, with 47% of its kinetic energy on Ti, 40% on O (16% on O2 and 16% on O3) and 13% on Mg. Under 40 cm⁻¹ the fit can be off by tens of cm⁻¹, and can hide a weak instability. A mode can be low because its atoms are heavy, so these shares needn't show which atom is held most loosely.", "A separate calculation of its harmonic spectrum, by frozen waves, found no imaginary mode at its own wavevectors.", "The remaining notes are on the crystal's structure and ground state.", "The crystal lies 105 meV per atom above another structure of this formula, one from the Materials Project in space group Cmcm too but with its atoms arranged differently."]}, "run_times": {"this_property": ["Drawing of randomly displaced supercells: 2 s on 4 vCPUs (AMD EPYC).", "r²SCAN single point, 52 runs: from 7 s (64 atoms, 6 k-points) to 19 s (80 atoms, 4 k-points) on 16 vCPUs, summing to 9.0 min.", "r²SCAN single point, 38 runs: from 10 s (48 atoms, 4 k-points) to 19 s (64 atoms, 4 k-points) on 4 vCPUs (AMD EPYC), summing to 10 min.", "r²SCAN DFPT permittivity and Born charges with their ground state (16 atoms, 48 k-points, further k-points of its own for the field's response): 12 s on 16 vCPUs (AMD EPYC).", "phono3py and FourPhonon, phonon Boltzmann transport with three-phonon scattering and randomly sampled four-phonon processes, after a fit of force constants to given forces (16 atoms, 390 three-phonon q-points): 3.2 min on 16 vCPUs (AMD EPYC).", "Together these used 4.0 vCPU-hours."]}}